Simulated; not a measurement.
{"formula": "Y5Si3", "space_group": "P6_3/mcm", "property": "relaxed structure and ground state", "method": {"name": "rev-vdW-DF2", "program": "VASP 6.6.1", "in_general": "The crystal is relaxed with density functional theory in VASP, a plane-wave PAW code, using rev-vdW-DF2, a nonlocal van der Waals functional, with spin. DFT starts from a learned potential's guess (PET-MAD or PET-OMat) where that lies near the starting structure, and from the starting structure too where the guess goes far. A few collinear magnetic orders are tried wherever a moment survives, and the relaxation keeps the starting symmetry unless such an order lowers it. All this is at 0 K, for perfectly ordered crystals, without zero-point energy, spin–orbit coupling or a Hubbard U. VASP gives the energies, forces and stresses, and our own optimiser moves the atoms and the cell, with the stress corrected for the finite cutoff."}, "values": {"volume_Å3_per_atom": 24.28, "density_g_per_cm3": 4.52, "formation_energy_eV_per_atom": -0.756, "band_gap_eV": 0.0, "magnetic_order": "none"}, "structure": {"cell": {"a": 8.418, "c": 6.331}, "sites": [["Y", "4d", "1/3", "2/3", 0], ["Y", "6g", 0.2439, 0, 0.25], ["Si", "6g", 0.6058, 0, 0.25]], "relaxed_in": "rev-vdW-DF2", "starting_structure": "a calculated one from the Materials Project", "before_relaxation": {"space_group": "P6_3/mcm", "cell": {"a": 8.453, "c": 6.401}, "sites": [["Y", "4d", "1/3", "2/3", 0], ["Y", "6g", 0.2434, 0, 0.25], ["Si", "6g", 0.6061, 0, 0.25]]}}, "notes_on_the_results": {"notes": ["Relaxed Y₅Si₃: space group P6_3/mcm, 16 atoms in the primitive cell, 24.28 Å³ per atom, 4.52 g/cm³", "Neighbours: Y1 has 6 Si at 3.03 Å and 8 Y (2 at 3.17 and 6 at 3.61 Å). Y2 has 5 Si (2 at 2.90, 1 at 3.05 and 2 at 3.41 Å) and 6 Y (2 at 3.56 and 4 at 3.61 Å). Si has 9 Y at 2.90 to 3.41 Å. The shortest Si–Si distance is 3.63 Å.", "Formation energy: −0.756 eV per atom, from hcp Y (space group P6_3/mmc) and Si (space group Fd-3m).", "Magnetism: no moments. No lower state came from starting with parallel spins.", "Band gap (rev-vdW-DF2): none, so it is a metal. The density of states at the Fermi level, averaged over about 0.1 eV, is 0.58 per eV per atom."]}, "run_times": {"this_calculation": ["VASP, rev-vdW-DF2 single point, 4 runs (16 atoms): from 72 s (3×3×3 k-mesh, spin-polarised, light settings) to 3.2 min (80 k-points, light settings) on 32 vCPUs, summing to 8.9 min.", "The learned potential PET-OMat, finite-difference Hessian to precondition DFT's relaxation (16 atoms): 9 s on 4 vCPUs (AMD EPYC).", "VASP, rev-vdW-DF2 relaxation (16 atoms, 80 k-points, 7 steps): 12 min on 32 vCPUs (Intel Xeon).", "VASP, rev-vdW-DF2 single point with band energies (16 atoms, 175 k-points, bands at 64 k-points): 4.2 min on 32 vCPUs (AMD EPYC).", "Together these used 14 vCPU-hours."]}}